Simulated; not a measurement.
{"formula": "Cs2NaCrBr6", "space_group": "P-3m1", "property": "altermagnetism and spin splitting", "method": {"name": "r²SCAN+U+rVV10 (U = 1 eV on Cr)", "program": "dft", "known_error": "Its classing of a given order agreed with a second analysis for all 137 antiferromagnets in our tests, so it is as sure as the calculated order and structure."}, "notes": ["These values belong to the calculated collinear order, which may well not be the real one, and another order would have others.", "The remaining notes are on the crystal's structure and ground state.", "In our tests on five chlorides and bromides, the gap in r²SCAN with a U was up to 1.5 eV too narrow.", "r²SCAN+U+rVV10 can choose the wrong magnetic order, or give one to a crystal that really has none."], "structure": {"cell": {"a": 7.485, "c": 6.69}, "sites": [["Cs", "2d", "1/3", "2/3", 0.2581], ["Na", "1a", 0, 0, 0], ["Cr", "1b", 0, 0, 0.5], ["Br", "6i", 0.1616, 0.8384, 0.7154]], "relaxed_in": "r²SCAN+U+rVV10 (U = 1 eV on Cr)", "starting_structure": "a calculated one, made by putting other elements into a structure from the Materials Project or the Crystallography Open Database and relaxing it with the learned potential PET-OMat"}, "values": {"is_altermagnet": false, "largest_spin_moment_within_a_sphere_μB": 2.93}, "ground_state": {"method": "r²SCAN+U+rVV10", "program": "dft", "energy_above_hull_meV_per_atom": 6, "magnetic_order": "antiferromagnetic"}, "notes_on_the_results": {"notes": ["In the calculated order, spins are opposed in all of the Cr–Cr pairs at 6.69 Å and in 2/3 at 7.49 Å. The real crystal's pattern can be another.", "It isn't an altermagnet, since a translation takes one spin's atoms to the other's, which makes the two spins' bands the same at every k-point. None of the orders that were searched is one."]}}